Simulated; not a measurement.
{"series": "Core levels after adsorption of InMe3 on AlN(10-10)", "what_changes": "how the surface is ended", "about": "These values are gathered from the members' own records, and the series may have further members that aren't given here. A pair of members is compared in the methods that have both. The methods disagree on it if two put it in opposite orders, each by more than any stated margin, and it's otherwise too close to tell if one is within that margin. Signs are counted likewise. A percentage is null where the mean size is within the margin. Agreement between methods doesn't show that they're right.", "quantities": [{"quantity": "In 3d5/2 binding energy from the clean face's vacuum level, in eV", "methods_and_checks": ["Plane-wave PAW DFT in VASP 6.6.1, as the difference of total energies with and without a core hole, corrected on a surface for the hole's periodic images. Each functional takes the same structure, which r²SCAN+rVV10 in our DFT code relaxed, mostly from a learned potential's proposal. Each element's binding energies are tied to one measured line, so the functionals' agreement on their size shows little, and it's their changes between members that test them. The runs have a frozen core, and on our test molecules r²SCAN's 2p shifts of Al, Si, P and S were on average 6 to 7% larger than all-electron PySCF's, by up to 0.6 eV, and some metals' were off by as large a share or more. A small shift whose initial- and final-state parts nearly cancel can be off by a larger one. A member with unlike atoms of an element gives the sort that its note names. Unless the quantity names an element, that atom can be of another element from one member to the next, as the one that binds comes first. Outside metals each face has its own zero, its vacuum level, so a change of binding energy between faces includes that of their potentials, and spectra wouldn't show it as it stands. Members can differ in their site and coverage, and their own records have the known errors."], "members": [{"member": "bare AlN(10-10)", "note": "3d5/2 of In in InMe3, bonded to 3 C, and to 2 N and Al of the surface; its own record has a doubt; its sort is unchecked against measurements", "r²SCAN": 450.02, "HSE06": 450.03, "PBEsol": 449.91}, {"member": "AlN(10-10), with one NH₂ on each top Al and one H on each top N", "note": "3d5/2 of In in InMe3, bonded to 3 C, and to N of the surface; its sort is unchecked against measurements", "r²SCAN": 447.86, "HSE06": 447.86, "PBEsol": 447.82}, {"member": "AlN(10-10), with one OH on each top Al and one H on each top N", "note": "3d5/2 of In in InMe3, bonded to 3 C, and to O of the surface; its sort is unchecked against measurements", "r²SCAN": 448.58, "HSE06": 448.59, "PBEsol": 448.53}], "agreement": {"margin": 0.1, "all methods": {"on_each_member's_sign": {"agree": 3, "disagree": 0}, "on_each_pair's_order": {"agree": 3, "disagree": 0}}, "HSE06 against r²SCAN": {"on_each_member's_sign": {"agree": 3, "disagree": 0}, "on_each_pair's_order": {"agree": 3, "disagree": 0}, "mean_difference": 0.00667, "mean_absolute_difference_as_percent_of_the_mean_size": 0.0, "mean_absolute_difference_in_changes_between_members_as_percent_of_their_mean_size": 0.5}, "PBEsol against r²SCAN": {"on_each_member's_sign": {"agree": 3, "disagree": 0}, "on_each_pair's_order": {"agree": 3, "disagree": 0}, "mean_difference": -0.0667, "mean_absolute_difference_as_percent_of_the_mean_size": 0.0, "mean_absolute_difference_in_changes_between_members_as_percent_of_their_mean_size": 3.2}}}, {"quantity": "shift from free InMe3's In bonded to 3 C, in eV", "methods_and_checks": ["Plane-wave PAW DFT in VASP 6.6.1, as the difference of total energies with and without a core hole, corrected on a surface for the hole's periodic images. Each functional takes the same structure, which r²SCAN+rVV10 in our DFT code relaxed, mostly from a learned potential's proposal. Each element's binding energies are tied to one measured line, so the functionals' agreement on their size shows little, and it's their changes between members that test them. The runs have a frozen core, and on our test molecules r²SCAN's 2p shifts of Al, Si, P and S were on average 6 to 7% larger than all-electron PySCF's, by up to 0.6 eV, and some metals' were off by as large a share or more. A small shift whose initial- and final-state parts nearly cancel can be off by a larger one. A member with unlike atoms of an element gives the sort that its note names. Unless the quantity names an element, that atom can be of another element from one member to the next, as the one that binds comes first. Outside metals each face has its own zero, its vacuum level, so a change of binding energy between faces includes that of their potentials, and spectra wouldn't show it as it stands. Members can differ in their site and coverage, and their own records have the known errors."], "members": [{"member": "bare AlN(10-10)", "note": "3d5/2 of In in InMe3, bonded to 3 C, and to 2 N and Al of the surface; counted from free InMe3's In bonded to 3 C; its own record has a doubt; its sort is unchecked against measurements", "r²SCAN": -0.47, "HSE06": -0.47, "PBEsol": -0.6}, {"member": "AlN(10-10), with one NH₂ on each top Al and one H on each top N", "note": "3d5/2 of In in InMe3, bonded to 3 C, and to N of the surface; counted from free InMe3's In bonded to 3 C; its sort is unchecked against measurements", "r²SCAN": -2.63, "HSE06": -2.64, "PBEsol": -2.68}, {"member": "AlN(10-10), with one OH on each top Al and one H on each top N", "note": "3d5/2 of In in InMe3, bonded to 3 C, and to O of the surface; counted from free InMe3's In bonded to 3 C; its sort is unchecked against measurements", "r²SCAN": -1.91, "HSE06": -1.91, "PBEsol": -1.98}], "agreement": {"margin": 0.1, "all methods": {"on_each_member's_sign": {"agree": 3, "disagree": 0}, "on_each_pair's_order": {"agree": 3, "disagree": 0}}, "HSE06 against r²SCAN": {"on_each_member's_sign": {"agree": 3, "disagree": 0}, "on_each_pair's_order": {"agree": 3, "disagree": 0}, "mean_difference": -0.00333, "mean_absolute_difference_as_percent_of_the_mean_size": 0.2, "mean_absolute_difference_in_changes_between_members_as_percent_of_their_mean_size": 0.5}, "PBEsol against r²SCAN": {"on_each_member's_sign": {"agree": 3, "disagree": 0}, "on_each_pair's_order": {"agree": 3, "disagree": 0}, "mean_difference": -0.0833, "mean_absolute_difference_as_percent_of_the_mean_size": 5.0, "mean_absolute_difference_in_changes_between_members_as_percent_of_their_mean_size": 3.7}}}, {"quantity": "C 1s binding energy from the clean face's vacuum level, in eV", "methods_and_checks": ["Plane-wave PAW DFT in VASP 6.6.1, as the difference of total energies with and without a core hole, corrected on a surface for the hole's periodic images. Each functional takes the same structure, which r²SCAN+rVV10 in our DFT code relaxed, mostly from a learned potential's proposal. Each element's binding energies are tied to one measured line, so the functionals' agreement on their size shows little, and it's their changes between members that test them. The runs have a frozen core, and on our test molecules r²SCAN's 2p shifts of Al, Si, P and S were on average 6 to 7% larger than all-electron PySCF's, by up to 0.6 eV, and some metals' were off by as large a share or more. A small shift whose initial- and final-state parts nearly cancel can be off by a larger one. A member with unlike atoms of an element gives the sort that its note names. Unless the quantity names an element, that atom can be of another element from one member to the next, as the one that binds comes first. Outside metals each face has its own zero, its vacuum level, so a change of binding energy between faces includes that of their potentials, and spectra wouldn't show it as it stands. Members can differ in their site and coverage, and their own records have the known errors."], "members": [{"member": "bare AlN(10-10)", "note": "1s of C in InMe3, bonded to 3 H and In, and to Al of the surface; its own record has a doubt; its sort is unchecked against measurements", "r²SCAN": 288.63, "HSE06": 288.64, "PBEsol": 288.72}, {"member": "AlN(10-10), with one NH₂ on each top Al and one H on each top N", "note": "1s of C in InMe3, bonded to 3 H and In; its sort is unchecked against measurements", "r²SCAN": 287.49, "HSE06": 287.51, "PBEsol": 287.56}, {"member": "AlN(10-10), with one OH on each top Al and one H on each top N", "note": "1s of C in InMe3, bonded to 3 H and In; its sort is unchecked against measurements", "r²SCAN": 287.89, "HSE06": 287.94, "PBEsol": 287.94}], "agreement": {"margin": 0.1, "all methods": {"on_each_member's_sign": {"agree": 3, "disagree": 0}, "on_each_pair's_order": {"agree": 3, "disagree": 0}}, "HSE06 against r²SCAN": {"on_each_member's_sign": {"agree": 3, "disagree": 0}, "on_each_pair's_order": {"agree": 3, "disagree": 0}, "mean_difference": 0.0267, "mean_absolute_difference_as_percent_of_the_mean_size": 0.0, "mean_absolute_difference_in_changes_between_members_as_percent_of_their_mean_size": 3.5}, "PBEsol against r²SCAN": {"on_each_member's_sign": {"agree": 3, "disagree": 0}, "on_each_pair's_order": {"agree": 3, "disagree": 0}, "mean_difference": 0.07, "mean_absolute_difference_as_percent_of_the_mean_size": 0.0, "mean_absolute_difference_in_changes_between_members_as_percent_of_their_mean_size": 3.5}}}, {"quantity": "shift from free InMe3's C bonded to 3 H and In, in eV", "methods_and_checks": ["Plane-wave PAW DFT in VASP 6.6.1, as the difference of total energies with and without a core hole, corrected on a surface for the hole's periodic images. Each functional takes the same structure, which r²SCAN+rVV10 in our DFT code relaxed, mostly from a learned potential's proposal. Each element's binding energies are tied to one measured line, so the functionals' agreement on their size shows little, and it's their changes between members that test them. The runs have a frozen core, and on our test molecules r²SCAN's 2p shifts of Al, Si, P and S were on average 6 to 7% larger than all-electron PySCF's, by up to 0.6 eV, and some metals' were off by as large a share or more. A small shift whose initial- and final-state parts nearly cancel can be off by a larger one. A member with unlike atoms of an element gives the sort that its note names. Unless the quantity names an element, that atom can be of another element from one member to the next, as the one that binds comes first. Outside metals each face has its own zero, its vacuum level, so a change of binding energy between faces includes that of their potentials, and spectra wouldn't show it as it stands. Members can differ in their site and coverage, and their own records have the known errors."], "members": [{"member": "bare AlN(10-10)", "note": "1s of C in InMe3, bonded to 3 H and In, and to Al of the surface; counted from free InMe3's C bonded to 3 H and In; its own record has a doubt; its sort is unchecked against measurements", "r²SCAN": -0.72, "HSE06": -0.74, "PBEsol": -0.75}, {"member": "AlN(10-10), with one NH₂ on each top Al and one H on each top N", "note": "1s of C in InMe3, bonded to 3 H and In; counted from free InMe3's C bonded to 3 H and In; its sort is unchecked against measurements", "r²SCAN": -1.86, "HSE06": -1.87, "PBEsol": -1.92}, {"member": "AlN(10-10), with one OH on each top Al and one H on each top N", "note": "1s of C in InMe3, bonded to 3 H and In; counted from free InMe3's C bonded to 3 H and In; its sort is unchecked against measurements", "r²SCAN": -1.46, "HSE06": -1.45, "PBEsol": -1.53}], "agreement": {"margin": 0.1, "all methods": {"on_each_member's_sign": {"agree": 3, "disagree": 0}, "on_each_pair's_order": {"agree": 3, "disagree": 0}}, "HSE06 against r²SCAN": {"on_each_member's_sign": {"agree": 3, "disagree": 0}, "on_each_pair's_order": {"agree": 3, "disagree": 0}, "mean_difference": -0.00667, "mean_absolute_difference_as_percent_of_the_mean_size": 1.0, "mean_absolute_difference_in_changes_between_members_as_percent_of_their_mean_size": 2.6}, "PBEsol against r²SCAN": {"on_each_member's_sign": {"agree": 3, "disagree": 0}, "on_each_pair's_order": {"agree": 3, "disagree": 0}, "mean_difference": -0.0533, "mean_absolute_difference_as_percent_of_the_mean_size": 4.0, "mean_absolute_difference_in_changes_between_members_as_percent_of_their_mean_size": 3.5}}}, {"quantity": "shift from the substrate's own line, of a surface atom that the species has changed, in eV", "methods_and_checks": ["Plane-wave PAW DFT in VASP 6.6.1, as the difference of total energies with and without a core hole, corrected on a surface for the hole's periodic images. Each functional takes the same structure, which r²SCAN+rVV10 in our DFT code relaxed, mostly from a learned potential's proposal. Each element's binding energies are tied to one measured line, so the functionals' agreement on their size shows little, and it's their changes between members that test them. The runs have a frozen core, and on our test molecules r²SCAN's 2p shifts of Al, Si, P and S were on average 6 to 7% larger than all-electron PySCF's, by up to 0.6 eV, and some metals' were off by as large a share or more. A small shift whose initial- and final-state parts nearly cancel can be off by a larger one. A member with unlike atoms of an element gives the sort that its note names. Unless the quantity names an element, that atom can be of another element from one member to the next, as the one that binds comes first. Outside metals each face has its own zero, its vacuum level, so a change of binding energy between faces includes that of their potentials, and spectra wouldn't show it as it stands. Members can differ in their site and coverage, and their own records have the known errors."], "members": [{"member": "bare AlN(10-10)", "note": "2p3/2 of surface Al bonded to 3 N, and to C of the species; its own record has a doubt; its sort is unchecked against measurements", "r²SCAN": -0.09, "HSE06": -0.07, "PBEsol": -0.08}, {"member": "AlN(10-10), with one NH₂ on each top Al and one H on each top N", "note": "1s of surface N bonded to 2 H and Al, and to In of the species; its sort is unchecked against measurements", "r²SCAN": 1.47, "HSE06": 1.43, "PBEsol": 1.35}], "agreement": {"margin": 0.1, "all methods": {"on_each_member's_sign": {"agree": 1, "disagree": 0, "too_close_to_tell": 1}, "on_each_pair's_order": {"agree": 1, "disagree": 0}}, "HSE06 against r²SCAN": {"on_each_member's_sign": {"agree": 1, "disagree": 0, "too_close_to_tell": 1}, "on_each_pair's_order": {"agree": 1, "disagree": 0}, "mean_difference": -0.01, "mean_absolute_difference_as_percent_of_the_mean_size": 3.8, "mean_absolute_difference_in_changes_between_members_as_percent_of_their_mean_size": 3.8}, "PBEsol against r²SCAN": {"on_each_member's_sign": {"agree": 1, "disagree": 0, "too_close_to_tell": 1}, "on_each_pair's_order": {"agree": 1, "disagree": 0}, "mean_difference": -0.055, "mean_absolute_difference_as_percent_of_the_mean_size": 8.3, "mean_absolute_difference_in_changes_between_members_as_percent_of_their_mean_size": 8.3}}}]}